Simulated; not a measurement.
{"material": "amorphous SiO₂/largely crystalline HfO₂ with an oxide layer of 75% Ac and 25% Ga", "family": "dipole layers between amorphous silica and largely crystalline hafnia", "design": {"dopant": "Ac", "codopant": "Ga", "share": 25}, "added_cations_1e14_per_cm2": {"Ac": 5.44, "Ga": 1.81}, "method": "Learned potentials made this structure. NEP89 quenched the two films, and PET-MAD relaxed them, and then, with every mass set to 25 u, melted the middle of the stack at 5000 K, held it at 3200 K for 4.5 ps, cooled it to 1400 K in 9 ps and then to 100 K, and relaxed it. r²SCAN at 500 eV (PAW, Γ point, dipole correction) then relaxed it for up to 12 steps, towards 0.12 eV/Å. Atoms tagged 0 stayed where the potentials put them, and those tagged 2 moved as one body. The undoped stacks' and crystalline oxides' values were calculated beforehand in the DFT code, with the same PAW files. A threshold shift is the vacuum step of a blank, which is the same stack with a layer of HfO₂, less this stack's.", "check_against_measurements": "This method missed its check: for six elements, differences between mean shifts were 0.32 V off, where 0.25 was allowed and predicting no change gives 0.44. That supports a large change's direction, and not its size. The other quantities are unchecked. No measured shift was compared for Ac. No measured shift was compared for Ga.", "limits": "There is no silicon channel, gate metal or fixed charge, and the layer was put at the interface by hand. The potentials have no explicit long-range electrostatics. PET-MAD's energies favour large dipoles more than r²SCAN's do, so it probably exaggerates differences between layers. The slab's free faces can set its gap. The melt's height is fixed by an assumed volume for each oxide, which the added thickness mostly repeats.", "note": "This is one small glass. Its step scatters from glass to glass by 0.6 to 1.2 V, depending on the layer, so only the mean of many is a prediction. A state's shares are as the DFT code divides it among the atoms, and another division would give other shares.", "zero_of_the_shifts": "The blank only adds HfO₂ to HfO₂, which should shift nothing, yet its vacuum step lies 0.26 ± 0.05 V from that of the stack with no layer, for an unknown cause. So the zero of these shifts is unsure by about that much, and those from the blank were mostly more negative than the measured ones.", "threshold_shift_of_all_cells_V": {"mean": -0.491, "standard_error": 0.072, "cells": 126, "mean_from_the_stack_with_no_layer": -0.238}, "r2SCAN": {"vacuum_step_hafnia_less_silica_eV": -0.017, "slab_gap_eV": 3.966, "highest_filled_state_shares": {"Si": 0.0, "O": 0.94, "Hf": 0.05, "Ac": 0.01, "Ga": 0.0}, "lowest_empty_state_shares": {"Si": 0.15, "O": 0.66, "Hf": 0.01, "Ac": 0.09, "Ga": 0.08}, "threshold_shift_V": -1.848, "largest_force_left_eV_per_angstrom": 0.08, "dopants": {"Ac": {"effective_coordination_number": 5.34, "oxygen_bond_angstrom": 2.515, "share_of_its_oxygens_on_Si": 0.59, "share_of_its_oxygens_on_Hf": 0.44}, "Ga": {"effective_coordination_number": 3.85, "oxygen_bond_angstrom": 1.835, "share_of_its_oxygens_on_Si": 0.38, "share_of_its_oxygens_on_Hf": 0.5}}, "Si_O_Si_bridges": 39, "oxygens_on_one_Si": 18, "O_O_bonds": 0}, "structure_from_the_learned_potentials": {"cell_angstrom": [10.5, 10.5, 30.0], "elements": "Si O O O O Si O Si O O O O O O O O Si O O O O Si Si O Si Si Si Si O O O O O O O O O Si O O O Si Si O O O Si O Si Si Si Si O O Si O O O O O O O Si Si O O Si Si O Si O O O O O O O Hf O O O O O O Hf Hf Hf Hf Hf Hf Hf O O Hf Hf Hf Hf Hf Hf Hf Hf Hf Hf O O O O O Hf O O O Hf O O Hf O O O O O O O O O O O O O Hf O O Hf O O O O O Hf O O O O O O O O Ac Ac Ga Ac O Ac O O O Ga O Ac O Ac O O O", "tags": "00000110011001011111111110001000100000011011111001110100100101001111111022111212111212111222212111111221221221112122111222122212221122221112211211111111111111111111", "positions_angstrom": [[9.438, 1.567, 7.58], [3.667, 6.087, 7.739], [10.252, 8.343, 5.96], [7.912, 2.169, 7.733], [0.241, 3.894, 8.861], [1.074, 9.236, 11.142], [8.707, 4.39, 16.025], [0.986, 3.529, 7.488], [6.335, 0.138, 7.494], [5.682, 4.429, 10.092], [5.792, 1.396, 13.75], [3.45, 8.221, 9.263], [4.907, 9.695, 5.603], [8.252, 3.857, 9.902], [9.073, 8.654, 8.459], [3.711, 5.604, 15.473], [0.02, 3.522, 12.398], [8.205, 0.652, 10.506], [10.284, 4.808, 11.346], [4.286, 9.616, 12.938], [10.422, 10.306, 11.432], [5.284, 5.796, 10.887], [8.457, 3.336, 14.847], [0.8, 6.292, 14.692], [9.678, 4.7, 9.811], [6.342, 1.71, 7.85], [2.511, 9.424, 8.673], [1.383, 8.343, 6.163], [10.222, 2.287, 11.416], [2.467, 2.821, 7.61], [5.47, 8.047, 7.543], [5.261, 2.635, 7.034], [6.692, 2.82, 11.853], [9.355, 0.16, 6.799], [1.267, 4.969, 6.814], [10.402, 2.577, 6.724], [9.43, 6.233, 9.2], [3.481, 10.419, 6.014], [10.253, 1.352, 8.974], [1.983, 10.06, 10.043], [5.601, 6.917, 9.708], [2.72, 5.62, 6.493], [0.37, 10.33, 17.651], [6.255, 6.111, 12.129], [6.122, 1.979, 9.456], [3.743, 5.867, 11.202], [3.516, 7.088, 16.092], [7.583, 8.795, 6.214], [6.082, 9.27, 6.679], [5.912, 2.963, 13.276], [2.859, 9.333, 13.64], [9.392, 7.727, 9.762], [2.229, 6.995, 5.729], [1.838, 8.644, 12.469], [9.071, 9.065, 6.87], [2.196, 9.582, 5.444], [1.677, 9.969, 16.807], [1.453, 8.596, 7.769], [3.56, 4.339, 5.826], [8.193, 7.995, 10.825], [3.37, 10.364, 7.655], [0.357, 7.967, 10.435], [4.518, 7.212, 8.552], [3.714, 2.834, 6.513], [7.442, 9.914, 15.494], [9.423, 3.496, 13.585], [8.052, 0.597, 16.425], [6.772, 3.282, 10.31], [4.463, 3.612, 13.392], [9.758, 1.028, 10.545], [5.139, 2.855, 16.523], [3.457, 1.497, 5.583], [0.264, 9.96, 22.529], [3.768, 2.186, 22.737], [3.509, 6.488, 19.47], [9.531, 10.393, 16.761], [5.603, 0.818, 20.084], [7.267, 0.713, 24.118], [5.551, 3.536, 20.964], [7.263, 9.959, 22.531], [1.912, 2.952, 16.875], [9.094, 8.782, 20.831], [2.022, 3.87, 20.797], [5.515, 7.12, 24.549], [5.487, 7.554, 19.153], [3.766, 0.712, 24.117], [7.227, 4.717, 20.33], [7.319, 10.209, 20.441], [2.012, 7.707, 19.081], [2.015, 8.551, 23.014], [9.016, 3.304, 23.033], [9.014, 4.678, 24.503], [2.017, 1.863, 24.553], [8.857, 7.523, 18.987], [5.516, 8.55, 23.013], [0.174, 10.403, 20.506], [2.014, 2.551, 18.906], [5.529, 2.206, 18.34], [5.814, 10.055, 14.319], [3.978, 4.76, 20.489], [3.784, 10.359, 20.414], [7.264, 5.97, 24.128], [3.765, 5.97, 24.128], [8.94, 0.811, 20.422], [9.014, 7.119, 24.549], [5.514, 9.924, 24.481], [4.478, 10.38, 15.801], [2.013, 4.678, 24.502], [5.516, 3.302, 23.034], [3.608, 1.067, 18.4], [7.229, 8.844, 18.95], [2.08, 0.987, 20.563], [0.265, 5.969, 24.127], [4.888, 7.369, 16.956], [3.763, 4.71, 22.548], [0.266, 0.713, 24.117], [8.932, 3.589, 20.929], [6.75, 3.768, 18.6], [0.565, 6.427, 19.334], [0.264, 4.711, 22.547], [5.515, 4.678, 24.502], [7.266, 4.712, 22.547], [2.034, 8.846, 20.802], [0.266, 2.188, 22.738], [9.018, 9.923, 24.482], [2.014, 7.119, 24.547], [7.132, 1.016, 17.669], [3.765, 7.434, 22.732], [0.264, 7.433, 22.73], [9.016, 8.549, 23.014], [2.22, 7.228, 17.076], [8.835, 6.021, 20.326], [2.017, 3.302, 23.034], [9.016, 1.862, 24.555], [7.265, 7.433, 22.731], [7.267, 2.188, 22.739], [0.359, 3.755, 18.819], [9.505, 7.17, 17.118], [0.015, 4.762, 20.465], [5.518, 1.863, 24.556], [2.016, 9.925, 24.482], [5.658, 6.056, 20.537], [8.457, 6.973, 13.963], [3.76, 9.958, 22.529], [3.192, 8.069, 14.729], [1.457, 3.564, 13.114], [6.818, 9.074, 12.818], [0.489, 5.074, 16.719], [6.408, 9.819, 10.671], [7.528, 7.341, 12.528], [3.167, 2.176, 15.044], [3.854, 3.544, 18.917], [2.624, 5.672, 13.212], [0.18, 9.105, 18.773], [2.108, 0.106, 14.192], [6.939, 3.712, 14.312], [3.47, 10.12, 17.255], [0.516, 1.062, 18.645], [10.002, 8.18, 15.018], [3.78, 9.036, 18.753], [6.267, 5.057, 16.507], [8.454, 1.833, 15.438], [5.404, 8.818, 20.842], [7.092, 6.399, 18.483]]}, "structure_after_r2SCAN": {"cell_angstrom": [10.5, 10.5, 30.0], "elements": "Si O O O O Si O Si O O O O O O O O Si O O O O Si Si O Si Si Si Si O O O O O O O O O Si O O O Si Si O O O Si O Si Si Si Si O O Si O O O O O O O Si Si O O Si Si O Si O O O O O O O Hf O O O O O O Hf Hf Hf Hf Hf Hf Hf O O Hf Hf Hf Hf Hf Hf Hf Hf Hf Hf O O O O O Hf O O O Hf O O Hf O O O O O O O O O O O O O Hf O O Hf O O O O O Hf O O O O O O O O Ac Ac Ga Ac O Ac O O O Ga O Ac O Ac O O O", "tags": "00000110011001011111111110001000100000011011111001110100100101001111111022111212111212111222212111111221221221112122111222122212221122221112211211111111111111111111", "positions_angstrom": [[9.438, 1.567, 7.58], [3.667, 6.087, 7.739], [10.252, 8.343, 5.96], [7.912, 2.169, 7.733], [0.241, 3.894, 8.861], [1.04, 9.322, 11.057], [8.802, 4.594, 15.878], [0.986, 3.529, 7.488], [6.335, 0.138, 7.494], [5.686, 4.428, 10.058], [5.884, 1.545, 13.638], [3.45, 8.221, 9.263], [4.907, 9.695, 5.603], [8.258, 3.879, 9.788], [9.073, 8.654, 8.459], [3.496, 5.982, 15.227], [0.082, 3.609, 12.34], [8.198, 0.753, 10.518], [10.245, 4.874, 11.306], [4.435, 9.856, 12.539], [10.393, 10.357, 11.437], [5.169, 5.776, 10.8], [8.492, 3.516, 14.754], [0.57, 6.818, 14.297], [9.671, 4.714, 9.779], [6.342, 1.71, 7.85], [2.511, 9.424, 8.673], [1.383, 8.343, 6.163], [10.331, 2.351, 11.366], [2.467, 2.821, 7.61], [5.47, 8.047, 7.543], [5.261, 2.635, 7.034], [6.858, 2.903, 11.79], [9.355, 0.16, 6.799], [1.267, 4.969, 6.814], [10.402, 2.577, 6.724], [9.43, 6.233, 9.2], [3.481, 10.419, 6.014], [10.253, 1.352, 8.974], [1.928, 10.151, 9.956], [5.626, 6.903, 9.667], [2.72, 5.62, 6.493], [0.352, 10.772, 17.318], [5.965, 6.21, 12.133], [6.107, 1.994, 9.439], [3.598, 5.852, 10.881], [3.519, 7.486, 15.816], [7.583, 8.795, 6.214], [6.082, 9.27, 6.679], [6.006, 3.108, 13.163], [2.995, 9.624, 13.28], [9.335, 7.719, 9.783], [2.229, 6.995, 5.729], [1.984, 8.756, 12.246], [9.071, 9.065, 6.87], [2.196, 9.582, 5.444], [1.612, 10.563, 16.366], [1.453, 8.596, 7.769], [3.56, 4.339, 5.826], [8.162, 7.921, 10.889], [3.37, 10.364, 7.655], [0.311, 8.028, 10.418], [4.518, 7.212, 8.552], [3.714, 2.834, 6.513], [7.283, 10.143, 15.512], [9.523, 3.512, 13.536], [7.946, 0.859, 16.371], [6.802, 3.306, 10.254], [4.576, 3.783, 13.124], [9.75, 1.1, 10.553], [5.182, 3.24, 16.225], [3.457, 1.497, 5.583], [0.233, 10.518, 22.187], [3.737, 2.744, 22.395], [3.486, 6.945, 19.136], [9.431, 10.643, 16.575], [5.523, 1.353, 19.847], [7.236, 1.272, 23.775], [5.534, 4.063, 20.625], [7.232, 10.518, 22.188], [1.897, 3.401, 16.583], [9.097, 9.308, 20.476], [1.992, 4.372, 20.491], [5.484, 7.679, 24.206], [5.47, 8.016, 18.856], [3.735, 1.27, 23.774], [7.201, 5.254, 19.97], [7.259, 10.767, 20.032], [1.997, 8.179, 18.79], [1.984, 9.109, 22.671], [8.985, 3.862, 22.691], [8.982, 5.236, 24.16], [1.985, 2.422, 24.211], [8.845, 7.996, 18.714], [5.484, 9.109, 22.671], [0.133, 10.907, 20.163], [1.962, 3.019, 18.565], [5.472, 2.734, 18.061], [5.757, 10.234, 14.245], [3.939, 5.245, 20.154], [3.741, 10.862, 20.083], [7.233, 6.528, 23.785], [3.734, 6.529, 23.785], [8.912, 1.324, 20.106], [8.983, 7.678, 24.206], [5.483, 10.483, 24.138], [4.412, 10.748, 15.578], [1.982, 5.236, 24.16], [5.485, 3.861, 22.692], [3.554, 1.514, 18.101], [7.203, 9.29, 18.644], [2.018, 1.476, 20.233], [0.234, 6.528, 23.784], [4.909, 7.72, 16.656], [3.732, 5.269, 22.206], [0.235, 1.272, 23.774], [8.895, 4.111, 20.593], [6.743, 4.246, 18.274], [0.552, 6.897, 19.014], [0.233, 5.27, 22.204], [5.484, 5.237, 24.159], [7.234, 5.27, 22.205], [2.026, 9.329, 20.497], [0.234, 2.747, 22.395], [8.987, 10.481, 24.139], [1.983, 7.678, 24.204], [7.117, 1.34, 17.658], [3.734, 7.992, 22.389], [0.233, 7.992, 22.387], [8.984, 9.108, 22.671], [2.228, 7.803, 16.758], [8.834, 6.535, 20.061], [1.986, 3.861, 22.691], [8.985, 2.421, 24.213], [7.234, 7.992, 22.388], [7.236, 2.746, 22.396], [0.332, 4.232, 18.505], [9.452, 7.583, 16.847], [-0.006, 5.25, 20.132], [5.487, 2.421, 24.213], [1.985, 10.483, 24.139], [5.613, 6.566, 20.251], [7.846, 6.955, 14.244], [3.729, 10.517, 22.186], [3.421, 8.451, 14.417], [1.523, 3.806, 13.003], [6.937, 9.16, 12.878], [0.549, 5.552, 16.412], [6.353, 9.884, 10.72], [7.305, 7.325, 12.587], [3.159, 2.531, 14.748], [3.817, 3.999, 18.609], [2.462, 6.082, 12.943], [0.276, 9.564, 18.453], [2.254, 0.443, 13.679], [7.027, 3.933, 14.137], [3.352, 10.558, 16.985], [0.446, 1.534, 18.279], [9.553, 8.549, 14.725], [3.749, 9.489, 18.444], [6.428, 5.573, 16.108], [8.341, 2.022, 15.324], [5.372, 9.336, 20.503], [7.094, 6.841, 18.251]]}, "run_times": ["melt and quench of 2 cells with the learned potential PET-MAD, 64 runs (164 atoms): 3,773 to 7,438 s each on 4 vCPUs (AMD EPYC).", "r²SCAN relaxation, 128 runs (164 atoms): 340 to 8,489 s each on 16 vCPUs (AMD EPYC, Intel Xeon).", "HSE06 single point, 4 runs (164 atoms): 819 to 1,460 s each on 16 vCPUs (AMD EPYC)."]}